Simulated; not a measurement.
{"formula": "Nb3V", "space_group": "Fm-3m", "property": "magnetic ground state among collinear orders", "method": {"name": "r²SCAN", "program": "dft", "known_error": "On metals of V to Ni other than oxides and halides in our tests, it told rightly whether a magnet has a net moment or is an antiferromagnet in 82 of 96, made strong magnets' net moments 14% too large on average, and gave moments to 13 of 22 that have no magnetic order. Its competing phases and elements may have used any of our builds. Put on one zero, their energies agreed within 0.13 meV per atom in nine of ten, but about one magnetic run in fifty ended in another state."}, "notes": ["The moments are spins alone, and a site's is that within a sphere whose radius is about 0.4 of its atom's shortest bond.", "A label such as Nb2 counts that element's sites, in the structure's order.", "Plain r²SCAN's moments in the antiferromagnetic metals that we tested were about right where the measured ones are large, but 1 to 2 μB too high where those are about 2 μB or less. Plain r²SCAN also gives moments, small or large, to many metals that have no magnetic order."], "caution": "Some of these results are doubtful; see the notes after them.", "values": {"magnetic_order": "antiferromagnetic", "kind_of_order_is_decided_in_this_method": true, "net_moment_μB_per_formula_unit": 0.0, "site_moments_μB": {"Nb2": [0.17, -0.17], "V": [1.58, -1.58]}, "list_of_orders": [{"order": "the ground state's order (spins opposed in half of the V–V pairs at 4.59 Å and all at 6.49 Å)", "energy_meV_per_magnetic_atom": -39}, {"order": "parallel spins", "energy_meV_per_magnetic_atom": 0}, {"order": "spins opposed in 2/3 of the V–V pairs at 4.59 Å and 1/3 at 6.49 Å", "energy_meV_per_magnetic_atom": 20}, {"order": "spins opposed in 2/3 of the V–V pairs at 4.59 Å and none at 6.49 Å (1.0 μB on V)", "energy_meV_per_magnetic_atom": 52}]}, "structure": {"cell": {"a": 6.506}, "sites": [["Nb", "4a", 0, 0, 0], ["Nb", "8c", 0.25, 0.25, 0.25], ["V", "4b", 0.5, 0.5, 0.5]], "relaxed_in": "r²SCAN", "starting_structure": "a calculated one from the Open Quantum Materials Database"}, "ground_state": {"method": "r²SCAN", "program": "dft", "energy_above_hull_meV_per_atom": 57}, "notes_on_the_results": {"notes": ["By their coarse meshes of k-points, the list's energies can be several meV off.", "Spins are opposed in half of the V–V pairs at 4.60 Å and in all at 6.51 Å. The spins form alternating (111) layers, 3.8 Å apart.", "This is the lowest state found from five collinear starts. The list's distances and energies, per V, are from rougher runs with fewer k-points, on the structure relaxed from parallel spins. With the two compared states relaxed and with the full k-points, this state lies 51 meV per V below parallel spins. The list leaves out the state without moments, which lies at +60.", "In its magnetic order, a distortion strains the crystal by up to 1.1%, which is averaged out in the structure that is given."]}}